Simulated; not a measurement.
{"formula": "Cs2Ac2ZrSe6", "space_group": "C2/m", "property": "point defect", "of": {"defect": "F on Se's site", "site": ["Se", "8j", 0.2149, 0.149, 0.6884]}, "method": {"name": "HSE06 supercell at one k-point, with the atoms held where r²SCAN+rVV10 left them after a search in PBEsol, and corrected for its size", "program": "VASP 6.6.1, with our DFT code for the band gap and the permittivities, and pydefect 0.10.1 for the correction", "known_error": "Twenty donors' levels were 0.13 eV from measured ones on average, but the eight deeper than 0.1 eV were 0.3 off and the worst 1.2."}, "notes": ["Charges from +1 to −1 were calculated, in a supercell of 55 atoms whose images lie 12.9 Å apart. There, at one mean-value k-point, away from Γ, VASP relaxed eleven defect structures with PBEsol, and then, with r²SCAN+rVV10, the best at each charge that the defect held. A relaxation stops, often at its first step in the second functional, once it is predicted to gain under 4 meV more in the first or 8 meV in the second, and that gain is counted. One that runs out of steps may have up to 50 meV left. The size correction (after Kumagai and Oba) uses a static permittivity of 6.8 to 16.9 by axis. Of two sites it is on the one that is lowest at a charge of +1, by 0.26 eV in PBEsol. Its other charges were started only there, and on another site its levels may differ.", "Only the nearest neighbours are listed, so longer bonds may be left out.", "The remaining notes are on the crystal's structure and ground state.", "The gap in r²SCAN+rVV10 is typically 20 to 30% too narrow, by our tests.", "With spin–orbit coupling a gap in r²SCAN+rVV10 is usually too narrow, so it needn't be nearer the real one than the gap without."], "caution": "Some of these results are doubtful; see the notes after them.", "structure": {"cell": {"a": 7.598, "b": 12.943, "c": 8.81, "beta": 107.26}, "sites": [["Cs", "4g", 0, 0.174, 0], ["Ac", "4h", 0, 0.334, 0.5], ["Zr", "2c", 0, 0, 0.5], ["Se", "4i", 0.2288, 0, 0.3124], ["Se", "8j", 0.2149, 0.149, 0.6884]], "relaxed_in": "r²SCAN+rVV10", "starting_structure": "a calculated one from the Alexandria database"}, "values": {"host_band_gap_eV": 2.68, "stable_charges": [1, 0], "further_charges_may_be_stable": true, "transition_levels": [{"charges": "+1/0", "above_valence_band_eV": null, "below_conduction_band_eV": null}]}, "ground_state": {"method": "r²SCAN+rVV10", "program": "our DFT code", "energy_above_hull_meV_per_atom": 68, "magnetic_order": "none"}, "notes_on_the_results": {"notes": ["VASP then ran HSE06 on two of the defect's structures and on the perfect cell, with the atoms held. Those are the states that were stable in r²SCAN or might become so, and the hybrid hasn't tested any other charge. The valence-band top is the perfect cell's highest level, moved by r²SCAN's step from its k-point to the true top, and the gap of 2.7 eV is HSE06's by our DFT code. These values leave out spin–orbit coupling, which narrows the ground state's gap by 0.14 eV.", "As the Fermi level rises through the gap, the defect's charge goes from +1 to 0. (+1/0) isn't settled: at a charge of 0, the study in r²SCAN, with self-interaction taken out, traps its electron, and the hybrid binds it less than that study does, and by under 0.6 eV if at all, on a structure from that study. It isn't known whether the defect can turn negative.", "Counting from the valence-band top, the study from r²SCAN+rVV10's energies, in the same gap, has (+1/0) at 2.32 eV. That study's energy at a charge of 0 isn't plain r²SCAN's, whose self-interaction tends to spread a carrier. The trapped electron's energy is taken from its orbital, as calculated in the same structure without that carrier.", "At a charge of +1, it has 2 Ac at 2.46 Å and 1 Cs at 3.46 Å, where Se had 1 Zr at 2.74 Å, 2 Ac at 3.10 Å and 2 Cs at 3.60 to 3.73 Å (of which 1 Cs is now 4.27 Å away and 1 Zr is now 3.85 Å away), and lies 1.0 Å off the site.", "With self-interaction taken out, the study in r²SCAN traps an electron 0.37 eV from the conduction-band bottom, at a charge of 0. Methods can differ by half an eV or more on such a carrier, even on one structure.", "At a charge of −1 the extra electrons spread widely from each of the search's usual starting structures that settled in PBEsol, whose conduction band lies too low. So four distorted starting structures were relaxed again at a k-point where that band lies 0.07 eV higher. None gave a settled structure with those electrons localised in the gap. A DX centre isn't ruled out.", "These further numbers aren't settled. A state at a charge of 0 isn't counted, since a carrier is bound less than in r²SCAN with its self-interaction taken out. If it is counted, then by HSE06's own states, at +1 and 0, (+1/0) lies 0.14 eV below the conduction-band bottom.", "No starting structure put a second electron into the first one's distortion, so a state with two may lie lower than any here, which would deepen its level or add one.", "HSE06 often makes so wide a gap too narrow, by a few tenths of an eV or, in the widest, by over 2 eV, so levels may lie further from one edge or both than is given, and one just inside the true gap may be missed."]}, "run_times": {"this_property": ["Our DFT code, r²SCAN single point, 2 runs (11 atoms): 26 s (3×3×3 k-mesh) and 26 s (100 k-points) on 4 vCPUs.", "Our DFT code, r²SCAN single point with band energies (11 atoms, 3×3×3 k-mesh, bands at 77 k-points): 9 s on 16 vCPUs (AMD EPYC).", "Our DFT code, r²SCAN single point with band energies, 2 runs (11 atoms): 16 s (3×3×3 k-mesh, bands at 10 k-points) and 47 s (48 k-points, bands at 4 k-points) on 4 vCPUs.", "Our DFT code, HSE06 single point with band energies (11 atoms, 3×3×3 k-mesh, bands at 3 k-points): 99 s on 32 vCPUs (AMD EPYC).", "Our DFT code, r²SCAN DFPT Γ-point phonons, permittivity and Born charges with their ground state (11 atoms, 45 k-points, 144-point k-mesh for the field's response in a reduced basis): 19 min on 16 vCPUs (Intel Xeon).", "pydefect, finite-size charge corrections, 18 runs: 2 to 5 s each on 4 vCPUs, summing to 50 s.", "Its runs, timed or not, include those on the perfect crystal, and the semilocal search for the defect's structures."]}}